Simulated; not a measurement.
{"formula": "Ti4Al2CO", "space_group": "P-3m1", "property": "plasma frequency and Fermi velocity", "method": {"name": "r²SCAN", "program": "The DFT code and BoltzTraP2 26.3.1", "known_error": "In our tests on 28 metals, its plasma frequencies missed the measured ones by 13% in the median and were mostly too high, most of all in the magnets Fe and FeSn, at 1.7 and 2.6 times the measured."}, "notes": ["BoltzTraP2 interpolated the bands from 236 irreducible k-points. The sums over the Fermi surface are at 300 K, without spin–orbit coupling. The plasma frequency is Drude's, unscreened. All electrons are taken to have one mean free path λ, which isn't calculated. Correlations that make electrons heavier are left out."], "structure": {"cell": {"a": 2.996, "c": 13.756}, "sites": [["Ti", "2d", "1/3", "2/3", 0.0845], ["Ti", "2d", "1/3", "2/3", 0.4096], ["Al", "2d", "1/3", "2/3", 0.7488], ["C", "1a", 0, 0, 0], ["O", "1b", 0, 0, 0.5]], "relaxed_in": "r²SCAN", "starting_structure": "a calculated one, made by putting other elements into a structure from the Materials Project or the Crystallography Open Database and relaxing it with the learned potential PET-OMat"}, "values": {"plasma_frequency_eV": 2.79, "rms_fermi_velocity_1e5_m_per_s": 3.17, "resistivity_times_mean_free_path_1e-16_ohm_m2": 21.2, "lowest_plasma_frequency_eV": 1.3, "highest_plasma_frequency_eV": 3.29, "resistivity_times_mean_free_path_along_best_axis_1e-16_ohm_m2": 15.4, "resistivity_times_mean_free_path_along_worst_axis_1e-16_ohm_m2": 87.8}, "ground_state": {"method": "r²SCAN", "program": "dft", "energy_above_hull_meV_per_atom": 55, "magnetic_order": "none"}, "notes_on_the_results": {"notes": ["The plasma frequency is 3.29 eV in the ab plane and 1.30 along c, with a root mean square of 2.79. On their own k-mesh, these sums have 0.40 states per eV and atom at the Fermi level.", "The resistivity times λ is 15.4 × 10⁻¹⁶ Ω m² in the ab plane and 87.8 along c, with a harmonic mean of 21.2."]}, "run_times": {"this_property": ["r²SCAN single point with band energies (8 atoms, 441 k-points, bands at 96 k-points): 8 s on 4 vCPUs (AMD EPYC).", "r²SCAN single point with band energies, 2 runs (8 atoms, 441 k-points): 5 s (bands at 236 k-points) and 7 s (bands at 320 k-points) on 16 vCPUs (AMD EPYC).", "BoltzTraP2, band interpolation and Boltzmann transport, 2 runs (8 atoms, 5 bands): 3 s (96 irreducible k-points) and 4 s (236 irreducible k-points) on 4 vCPUs (Intel Xeon).", "Together these used 4.2 vCPU-minutes."]}}